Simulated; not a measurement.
{"formula": "Lu5Si3", "space_group": "P6_3/mcm", "property": "a structure, formation energy and energy above competing phases from up to four learned potentials", "method": {"name": "a look by learned potentials, starting from the crystal as relaxed in r²SCAN", "program": "UPET 0.3.1; MACE 0.3.16; ASE 3.30", "run_in": "the learned potential PET-MAD", "as_run": ["Learned potentials relaxed the crystal again, with its symmetry kept, so the structure and all values here come from their relaxations and not from DFT's. They give no moments and no gap. This is PET-MAD's structure."], "in_general": "Up to four learned potentials, and not DFT, relax the crystal, its elements and its likeliest competing phases: PET-MAD 1.6 and PET-OMATPES, which learned r²SCAN, and PET-OMat and MACE-MPA-0, which learned PBE. The first that suits it gives the values. None has dispersion or tells magnetic orders apart. For nine in ten dense, nonmagnetic crystals, volume was within 1% of r²SCAN's, and energy above competing phases within 25 meV per atom. ASE relaxes each structure, and our own scripts compare their energies. A gas is taken as a solid, with a fixed correction to r²SCAN's gas in the potentials that learned that functional."}, "notes": ["potential | learned from | space group | volume (Å³ per atom) | formation energy (eV per atom) | height above the lowest mixture (meV per atom)", "Fixed settings of the potentials' relaxations of a crystal and its competing phases, unless a run says otherwise: BFGS moves the atoms and the cell together, in steps of up to 0.15 Å, until the forces are under 0.003 eV/Å or ten energies in a row lie within 0.04 meV per atom. It stops after 300 steps, or fewer in a cell of over 20 atoms, and has then settled only if its energy moved by under 2 meV per atom in the last fifth of those steps."], "values": {"volume_in_a_learned_potential_at_its_own_relaxed_structure_in_Å³_per_atom": 22.15, "formation_energy_in_a_learned_potential_at_its_own_relaxed_structures_in_eV_per_atom": -0.751, "energy_above_competing_phases_in_a_learned_potential_at_its_own_relaxed_structures_in_meV_per_atom": -40}, "structure": {"cell": {"a": 8.187, "c": 6.13}, "sites": [["Lu", "4d", "1/3", "2/3", 0], ["Lu", "6g", 0.2419, 0, 0.25], ["Si", "6g", 0.6056, 0, 0.25]], "relaxed_in": "r²SCAN", "starting_structure": "a measured one from the Crystallography Open Database"}, "notes_on_the_results": {"notes": ["Learned potentials relaxed the crystal again, with its symmetry kept, so the structure and all values here come from their relaxations and not from DFT's. They give no moments and no gap. This is PET-MAD's structure.", "Relaxed Lu₅Si₃: space group P6_3/mcm, 16 atoms in the primitive cell, 22.15 Å³ per atom, 8.99 g/cm³", "{\"group\": \"P6_3/mcm\", \"cell\": {\"a\": 8.194, \"c\": 6.096}, \"sites\": [[\"Lu\", \"4d\", \"1/3\", \"2/3\", 0], [\"Lu\", \"6g\", 0.2437, 0, 0.25], [\"Si\", \"6g\", 0.6073, 0, 0.25]]}", "Neighbours: Lu1 has 6 Si at 2.95 Å and 8 Lu (2 at 3.05 and 6 at 3.51 Å). Lu2 has 5 Si (2 at 2.81, 1 at 2.98 and 2 at 3.28 Å) and 10 Lu (2 at 3.46, 4 at 3.51 and 4 at 3.64 Å). Si has 9 Lu at 2.81 to 3.28 Å. The shortest Si–Si distance is 3.52 Å.", "PET-MAD | r²SCAN | P6_3/mcm | 22.15 | −0.751 | −40", "PET-OMATPES | r²SCAN | P6_3/mcm | 22.33 | −0.769 | −58", "PET-OMat | PBE | P6_3/mcm | 22.59 | −0.699 | −58", "MACE-MPA-0 | PBE | P6_3/mcm | 22.83 | −0.709 | −51", "Each potential's energies are on its own scale. It relaxed the elements too, and the listed phases that were likeliest to compete: 4 compounds of other formulas. In PET-MAD the energy above these competing phases is −40 meV per atom, which is the height above the mixture.", "In each potential, the lowest mixture is 94% Lu₃Si₂ (structure by analogy, space group P4/mbm) and 6% elemental Lu (space group P6_3/mmc), by atoms.", "Relaxing the crystal took 9 steps in PET-MAD, 10 steps in PET-OMATPES (from PET-MAD's result), 6 steps in PET-OMat and 11 steps in MACE-MPA-0."]}, "run_times": {"this_calculation": ["The learned potentials MACE-MPA-0, PET-MAD, PET-OMat and PET-OMATPES, relaxation in each, 9 runs: from 22 s (2 atoms) to 69 s (36 atoms) on 4 vCPUs (AMD EPYC), summing to 6.4 min."]}}